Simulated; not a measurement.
{"formula": "Au2Zn", "space_group": "P6_3/mmc", "property": "optical response and colour of a metal", "method": {"name": "r²SCAN", "program": "dft", "known_error": "In our tests on 21 metals, its reflectance near 633 nm missed the measured one by 4 percentage points in the median, but by 19 to 28 in copper, TiN and AuAl₂, and in an earlier test by 38 in VN."}, "notes": ["The spectrum is that of independent particles, without local fields or spin–orbit coupling. The free electrons' damping isn't calculated, but taken as 0.1 eV. The transitions between bands are smeared by 0.1 eV, and their lifetimes, which would smooth peaks and dips, are left out.", "A reflectance is a flat surface's at normal incidence, and the colour is that of its mirror reflection in daylight. They and ε are means over polarisations. The film is free-standing and has that mean ε, and the sunlight is AM1.5G. The sphere is far smaller than the wavelength, and a value for a range is a mean over photon energy.", "r²SCAN puts the filled d bands of Au too high, so any transitions from them begin too low, in a true metal by some tenths of an eV.", "The lowest plasmon is taken as the first energy at which ε₁ rises through zero with an ε₂ under 2, or under 5 if that zero is sharp."], "caution": "The crystal's structure or ground state is in some doubt; see the notes after the results.", "structure": {"cell": {"a": 4.484, "c": 5.647}, "sites": [["Au", "2a", 0, 0, 0], ["Au", "2c", "1/3", "2/3", 0.25], ["Zn", "2d", "1/3", "2/3", 0.75]], "relaxed_in": "r²SCAN", "starting_structure": "a calculated one from the Open Quantum Materials Database"}, "values": {"unscreened_plasma_energy_of_free_electrons_eV": 8.47, "least_unscreened_plasma_energy_over_polarisations_eV": 7.85, "polarisation_of_plasmon_and_onset": "across c", "lowest_plasmon_eV": null, "interband_onset_eV": null, "reflectance_percent": {"450 nm": 55, "550 nm": 74, "633 nm": 82, "650 nm": 81}, "permittivity_at_633_nm": {"ε1": -18, "ε2": 11}, "interband_ε2": {"0.5 eV": 58, "0.75 eV": 16, "1 eV": 5.9, "1.25 eV": 8.9, "1.5 eV": 10, "2 eV": 8.8, "3 eV": 7.7, "5 eV": 4.0}, "plasmonic_quality_−ε1/ε2_at_633_nm": 1.7, "colour_CIELAB": {"L*": 89, "a*": 2, "b*": 16, "C*": 16}, "sunlight_absorbed_by_an_opaque_piece_percent": 21, "daylight_through_a_10_nm_film_percent": 39, "width_of_hyperbolic_range_eV": 0.0, "absorption_of_a_small_sphere_in_water_um2_per_um3": {"400 to 700 nm": 25, "700 to 1350 nm": 2.5}, "mean_interband_ε2_from_800_to_2500_nm": 15}, "ground_state": {"method": "r²SCAN", "program": "dft", "energy_above_hull_meV_per_atom": 14, "magnetic_order": "none"}, "notes_on_the_results": {"notes": ["The free electrons' plasma energy is 8.47 eV (8.8 across c and 7.9 along c). The plasmon is given for light polarised across c, where the crystal conducts best. That polarisation's ε₁ first rises through zero at 5.53 eV, but with an ε₂ of 3.4 that is too damped to count as a plasmon. With such a loss a zero counts only if its width is under a fifth of its energy, and this one's width is 2.72 eV. That polarisation has no plasmon up to 22 eV.", "Up to 8 eV, the mean ε₂ of the transitions between bands has local peaks of 15 at 1.8 eV and 7.8 at 2.9 eV. For light polarised across c, the ε₂ of the transitions between bands is already over 1 at 0.3 eV, the lowest energy that is looked at, so no onset is given.", "At 633 nm, depending on the polarisation, it reflects 84% across c and 77% along c, a contrast of 7 points.", "Between 0.5 and 5 eV, a small sphere of it in water absorbs with its most prominent peak at 4.92 eV, where its cross-section for each volume is 101 μm² per μm³ and ε is −1.5 + 3.9i. The sphere's plasmon needs ε₁ near −3.5 and a small ε₂.", "From 5.54 eV to 5.78 eV, ε₁ is negative for one polarisation and positive for another. But to count as hyperbolic it has to be larger in size than ε₂ in both, and no such range is 0.05 eV wide. Within that stretch it comes nearest at 5.61 eV, where ε is 0.19 + 3.4i across c and −0.23 + 4.1i along c.", "The remaining notes are on the crystal's structure and ground state.", "Another structure of this formula, one built by analogy with a form of MgAu₂, in space group Immm, lies 9 meV per atom below the crystal."]}, "run_times": {"this_property": ["r²SCAN single point with independent-particle optics (6 atoms, 800 k-points, 82 bands, k·p interpolation between the k-points): 66 s on 4 vCPUs (Intel Xeon)."]}}